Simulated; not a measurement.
{"formula": "Ti4Mo3Ni", "space_group": "Pmmm", "property": "orbital make-up of the electronic states", "method": {"name": "r²SCAN, with Löwdin's projections of the states", "program": "our DFT code", "known_error": "In our tests on 61 crystals, our DFT code and VASP agreed within 0.05 eV on a centre and 1 point on a share nine times in ten, but another choice of orbitals often changes a share by 10 to 60% of itself, and typically moves a centre by 0.1 eV, or by 0.3 for an early metal's d and 0.7 for a metal's p."}, "notes": ["Our DFT code projects the states on free atoms' orbitals, made orthogonal by Löwdin's method, and our own script averages over energy, so counts and shares are approximate.", "A shell's centre is the mean energy of the middle 80% of its filled states, over all its element's atoms, and its marks are the means around their 10% and 90% points. Its count includes its share of the bonds, so a formally empty shell has one too.", "Energies are from the Fermi level, and states are counted down to −12 eV, or −17 for Ti 3d and Mo 4d. A shell may have gaps between its marks, so its centre is a mean and needn't be a level. Weight in a distant band can pull a mark far out, and the centre too.", "Densities of states are of both spins, and are converged to about 5%, except beside narrow peaks and in dips. Those at the Fermi level are averaged over about 0.1 eV, so beside a steep edge they take in its tail.", "The rest of the states lies in shells that aren't named, such as most elements' outer s, or in no orbital, as between the atoms. Most metals' empty p shells aren't projected on, so their neighbours' counts and shares take in part of that weight."], "values": {"filled_shells": {"Ti 3d": {"electrons_per_atom": 2.9, "centre_eV": -1.6, "lower_mark_eV": -3.3, "upper_mark_eV": -0.3}, "Mo 4d": {"electrons_per_atom": 5.5, "centre_eV": -1.76, "lower_mark_eV": -3.4, "upper_mark_eV": -0.4}, "Ni 3d": {"electrons_per_atom": 8.8, "centre_eV": -2.25, "lower_mark_eV": -3.1, "upper_mark_eV": -1.1}}, "states_at_the_fermi_level_per_eV_per_atom": 1.09, "mean_states_per_eV_per_atom_in_ranges_from_the_fermi_level": {"−1.5 to 0 eV": 1.35, "−0.3 to 0 eV": 1.34, "0 to 0.3 eV": 0.91, "0 to 1.5 eV": 0.73}, "shares_at_the_fermi_level_percent": {"Ti 3d": 42, "Mo 4d": 38, "Ni 3d": 4, "the rest": 16}, "states_at_the_fermi_level_per_eV_per_atom_of_its_element": {"Ti 3d": 0.91, "Mo 4d": 1.12, "Ni 3d": 0.37}}, "structure": {"cell": {"a": 3.134, "b": 4.447, "c": 8.669}, "sites": [["Ti", "1a", 0, 0, 0], ["Ti", "1c", 0, 0, 0.5], ["Ti", "2r", 0, 0.5, 0.2566], ["Mo", "1f", 0.5, 0.5, 0], ["Mo", "2s", 0.5, 0, 0.2564], ["Ni", "1h", 0.5, 0.5, 0.5]], "relaxed_in": "r²SCAN", "starting_structure": "a calculated one from the Alexandria database"}, "ground_state": {"method": "r²SCAN", "program": "our DFT code", "energy_above_hull_meV_per_atom": 62, "magnetic_order": "none"}, "notes_on_the_results": {"notes": ["Within 1.5 eV of the Fermi level the density of states, per eV and atom and averaged over about 0.1 eV, is highest (1.52) at −0.35 eV. Within 1.5 eV of the Fermi level it is lowest (0.41) at +1.40 eV."]}, "run_times": {"this_property": ["Our DFT code, r²SCAN single point with density of states (8 atoms, 352 k-points, 2,520-point k-mesh for the density of states): 21 s on 16 vCPUs (AMD EPYC)."]}}